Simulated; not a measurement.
{"formula": "SiC", "crystal": "4H-SiC", "space_group": "P6_3mc", "property": "how much a point defect lowers the lattice thermal conductivity", "of": {"defect": "F between the atoms", "charge": -1, "unpaired_electrons": 0, "masses_amu": {"F": 19.0}, "1e20_per_cm3_as_percent_of_the_atoms": 0.1}, "series": ["Defects between the atoms in 4H-SiC, at a charge of −1, as scatterers of heat", "F between the atoms in 4H-SiC, at each charge, as a scatterer of heat", "F between the atoms in different crystals, at a charge of −1, as a scatterer of heat"], "method": {"programs": "VASP 6.6.1 for the forces, phono3py 4.13 for three-phonon scattering and the Boltzmann equation, FourPhonon 1.3 for four-phonon scattering, and our own scripts for the sum over the three lowest branches, isotope scattering (by Tamura's formula), relaxations, force constants and T-matrix", "steps": ["The defect's spin and starting structure were taken from a separate search of ours in VASP, among several structures. By that search's energies in r²SCAN, set against HSE06's band edges, this is its stable charge for Fermi levels from 0.99 to 3.14 eV above the valence-band top, in a gap of 3.14 eV.", "It was relaxed in r²SCAN in supercells of 72 and 256 sites, and from r²SCAN's structure in HSE06 and in PBEsol in 72, each at that method's own lattice constants, in a uniform background charge. Since one k-point can distort a defect in the small supercell, r²SCAN relaxed it there with 3 symmetric ones, and the force that one alone then leaves was taken out of the other two methods' relaxations. Its distances and stretching constants are given for the large supercell in r²SCAN, and for the small one in the other two.", "In each of those, force constants were calculated for the guest and its first neighbours, and for any far-moved or spin-bearing atoms and their neighbours, by moves of ±0.02 Å, with symmetry used for equivalent atoms. In r²SCAN's small supercell that was done for the nearest 13 atoms, out to about the second neighbours, and every method takes the outer ones' part from there. HSE06 and PBEsol take the change from the small supercell to the large one from r²SCAN. Further out, to about 8 Å, the change in the force constants comes from the defect's strain and the pure crystal's third-order constants.", "Each phonon's rate of scattering is the T-matrix's, which holds to all orders for one defect in an endless crystal (after Mingo and others, 2010). It's averaged over the defect's orientations, multiplied by the concentration, and added to the phonon's other rates. A rate that is given for a frequency is a weighted mean over the phonons within about 12% of it, each scaled to it as the fourth power (or within about 20% and as the square, for the pure crystal's). So near a sharp resonance it can be far from the rate at that very frequency. Mass and bonds interfere, so their separate parts don't add up to the whole. A resonance here is a frequency at which one scattering channel's phase shift rises through an odd multiple of π/2, where that channel scatters as strongly as it can. It may be sharp or very broad, and is counted only if the shift goes on by at least 0.1π before it falls back. The shifts are found with the crystal's spectrum smoothed over about 0.2% of its highest frequency, so a resonance that needs a sharper feature of that spectrum, such as a flat band's edge, isn't counted. In 200 tests on coarser grids of frequencies and wavevectors, 96% gave the same result within 3%. In the others the lowest resonance moved by up to 60%, or was found on only one grid.", "The pure crystal was relaxed in each method, at 0 K and with no thermal expansion. HSE06's was relaxed in r²SCAN with the hybrid's change in the forces and stress added, as found in a supercell of 72 atoms.", "Its harmonic force constants come from moving each atom by ±0.02 Å, in r²SCAN in a supercell of 256 atoms. HSE06's and PBEsol's are those, plus the method's own difference from r²SCAN in 72 atoms. Each supercell has one k-point, away from Γ, and a cutoff of 420 eV. The dipoles' long-range part has VASP's Born charges in PBEsol, and the electronic permittivity in r²SCAN from our DFT code. It's multiplied by 1.02 in HSE06 and 0.92 in PBEsol, as fitted to their distant force constants.", "Its third- and fourth-order constants were fitted to the forces in small, randomly shaken supercells, in r²SCAN and in PBEsol. HSE06 has no fit of its own. It takes r²SCAN's, with the third order multiplied by 1.03, the ratio of the two methods' cubic forces in one shaken supercell.", "The conductivity is the lattice's alone, with three-phonon, four-phonon and natural isotope scattering, and is a mean over directions unless one is named. Relaxation times were summed over a mesh of 3,703 wavevectors, except in the three lowest branches, which our own script summed over 6,000 distinct ones that crowd towards Γ. There the three- and four-phonon rates are interpolated, with the three-phonon ones near Γ calculated on meshes two and four times as fine. For longer waves than were calculated, both are taken to fall as the square of the frequency. What the full solution of the Boltzmann equation adds to the relaxation times' result was taken from a mesh of 1,125 wavevectors, and the tunnelling between branches was added."], "known_error": "This method missed our pass mark against measurements at 300 K. For 11 impurities that give few free carriers, r²SCAN's added thermal resistivity is typically off by a factor of 1.6, either way, where the mark was 1.5. The worst three are off by 2.5 to 3, and the conductivity itself typically by 22%. Of 21 pairs of their samples that differ clearly, 15 are in the right order. A twelfth impurity gave no result. No interstitial is in that check. It's much worse for dopants that give free carriers. For five in Si, 3C-SiC and GaN, the measured added resistivity is typically four times r²SCAN's, and can be far more, probably because the carriers' own scattering is left out. So these values aren't those of a crystal with that many free carriers. The change in the force constants is cut off beyond the nearest atoms, in every method alike. Against r²SCAN's own forces for a frozen sound wave, on ten dopants, that put the bonds' part of the scattering off by about 10% in the middle of the acoustic band, and by a typical factor of 1.5 (2.7 at worst) at the lowest frequencies tested, either way. Against published calculations of 12 defects, r²SCAN's added resistivity is within 40% for nine. For three shallow dopants it's about two to four times smaller than theirs, which we haven't explained."}, "results": {"r²SCAN": {"mean_conductivity_at_300_K_without_free_carriers_W_per_m_K": {"pure": 412, "1e17 per cm³": 412, "1e18 per cm³": 409, "1e19 per cm³": 388, "1e20 per cm³": 281, "1e21 per cm³": 124}, "defects_per_cm3_that_lower_it_by": {"a tenth": 1.8e+19, "half": 2.8e+20}, "with_1e20_defects_per_cm3": {"fall_at_300_K_percent": 32, "added_thermal_resistivity_at_300_K_m_K_per_kW": 1.1, "conductivity_at_300_K_with_part_of_the_scattering_W_per_m_K": {"the change of the bonds alone, as if the guest had no mass": 320}, "other_conductivities_W_per_m_K": {"across c, at 300 K": {"pure": 438, "with_defects": 293}, "along c, at 300 K": {"pure": 360, "with_defects": 259}, "at 200 K": {"pure": 898, "with_defects": 517}, "at 400 K": {"pure": 260, "with_defects": 194}, "at 600 K": {"pure": 150, "with_defects": 122}, "with boundaries that limit free paths to 20 nm, at 300 K": {"pure": 32.1, "with_defects": 27.4}, "with boundaries that limit free paths to 100 nm, at 300 K": {"pure": 93.8, "with_defects": 66.8}, "with boundaries that limit free paths to 1000 nm, at 300 K": {"pure": 233, "with_defects": 147}}, "below_which_half_of_the_heat_is_carried_by_relaxation_times_at_300_K": {"frequency_THz": {"pure": 5.1}, "free_path_nm": {"pure": 700}}, "mean_scattering_rates_of_phonons_at_300_K_per_ns": {"2 THz": {"by_the_defects": 0.13, "by_their_bonds_alone": 0.094, "in_the_pure_crystal": 1.9}, "3 THz": {"by_the_defects": 0.64, "by_their_bonds_alone": 0.46, "in_the_pure_crystal": 6.6}, "4 THz": {"by_the_defects": 2.0, "by_their_bonds_alone": 1.4, "in_the_pure_crystal": 6.6}, "6 THz": {"by_the_defects": 12, "by_their_bonds_alone": 6.6, "in_the_pure_crystal": 22}, "8 THz": {"by_the_defects": 46, "by_their_bonds_alone": 24, "in_the_pure_crystal": 30}, "12 THz": {"by_the_defects": 64, "by_their_bonds_alone": 29, "in_the_pure_crystal": 100}}}, "lowest_resonance": "none up to 13 THz, below which over 90% of the pure crystal's heat is carried", "the_guest's_neighbours": [{"to": "3 Si", "distance_Å": 1.87, "stretching_constant_eV_per_Å2": 1.5}, {"to": "3 C", "distance_Å": 2.26, "stretching_constant_eV_per_Å2": 7.1}, {"to": "3 C", "distance_Å": 2.29, "stretching_constant_eV_per_Å2": 7.8}], "principal_stiffnesses_against_moving_that_atom_alone_eV_per_Å2": {"F": [14.9, 16.8, 16.8]}}, "HSE06": {"mean_conductivity_at_300_K_without_free_carriers_W_per_m_K": {"pure": 454, "1e17 per cm³": 453, "1e18 per cm³": 451, "1e19 per cm³": 425, "1e20 per cm³": 303, "1e21 per cm³": 130}, "defects_per_cm3_that_lower_it_by": {"a tenth": 1.7e+19, "half": 2.6e+20}, "with_1e20_defects_per_cm3": {"fall_at_300_K_percent": 33, "added_thermal_resistivity_at_300_K_m_K_per_kW": 1.1, "conductivity_at_300_K_with_part_of_the_scattering_W_per_m_K": {"the change of the bonds alone, as if the guest had no mass": 346}, "other_conductivities_W_per_m_K": {"across c, at 300 K": {"pure": 482, "with_defects": 315}, "along c, at 300 K": {"pure": 396, "with_defects": 279}, "at 200 K": {"pure": 973, "with_defects": 544}, "at 400 K": {"pure": 287, "with_defects": 210}, "at 600 K": {"pure": 165, "with_defects": 133}, "with boundaries that limit free paths to 20 nm, at 300 K": {"pure": 33.0, "with_defects": 28.1}, "with boundaries that limit free paths to 100 nm, at 300 K": {"pure": 98.2, "with_defects": 69.3}, "with boundaries that limit free paths to 1000 nm, at 300 K": {"pure": 251, "with_defects": 156}}, "below_which_half_of_the_heat_is_carried_by_relaxation_times_at_300_K": {"frequency_THz": {"pure": 5.1}, "free_path_nm": {"pure": 820}}, "mean_scattering_rates_of_phonons_at_300_K_per_ns": {"2 THz": {"by_the_defects": 0.13, "by_their_bonds_alone": 0.093, "in_the_pure_crystal": 1.8}, "3 THz": {"by_the_defects": 0.64, "by_their_bonds_alone": 0.45, "in_the_pure_crystal": 6.0}, "4 THz": {"by_the_defects": 2.0, "by_their_bonds_alone": 1.4, "in_the_pure_crystal": 5.9}, "6 THz": {"by_the_defects": 12, "by_their_bonds_alone": 6.6, "in_the_pure_crystal": 20}, "8 THz": {"by_the_defects": 45, "by_their_bonds_alone": 24, "in_the_pure_crystal": 30}, "12 THz": {"by_the_defects": 63, "by_their_bonds_alone": 29, "in_the_pure_crystal": 91}}}, "lowest_resonance": "none up to 13 THz, below which over 90% of the pure crystal's heat is carried", "the_guest's_neighbours": [{"to": "3 Si", "distance_Å": 1.86, "stretching_constant_eV_per_Å2": 1.5}, {"to": "3 C", "distance_Å": 2.25, "stretching_constant_eV_per_Å2": 7.3}, {"to": "3 C", "distance_Å": 2.28, "stretching_constant_eV_per_Å2": 7.9}], "principal_stiffnesses_against_moving_that_atom_alone_eV_per_Å2": {"F": [14.9, 16.9, 16.9]}}, "PBEsol": {"mean_conductivity_at_300_K_without_free_carriers_W_per_m_K": {"pure": 415, "1e17 per cm³": 414, "1e18 per cm³": 412, "1e19 per cm³": 391, "1e20 per cm³": 281, "1e21 per cm³": 120}, "defects_per_cm3_that_lower_it_by": {"a tenth": 1.9e+19, "half": 2.6e+20}, "with_1e20_defects_per_cm3": {"fall_at_300_K_percent": 32, "added_thermal_resistivity_at_300_K_m_K_per_kW": 1.2, "conductivity_at_300_K_with_part_of_the_scattering_W_per_m_K": {"the change of the bonds alone, as if the guest had no mass": 320}, "other_conductivities_W_per_m_K": {"across c, at 300 K": {"pure": 440, "with_defects": 292}, "along c, at 300 K": {"pure": 363, "with_defects": 259}, "at 200 K": {"pure": 888, "with_defects": 499}, "at 400 K": {"pure": 262, "with_defects": 195}, "at 600 K": {"pure": 151, "with_defects": 124}, "with boundaries that limit free paths to 20 nm, at 300 K": {"pure": 31.6, "with_defects": 27.2}, "with boundaries that limit free paths to 100 nm, at 300 K": {"pure": 92.0, "with_defects": 66.2}, "with boundaries that limit free paths to 1000 nm, at 300 K": {"pure": 230, "with_defects": 147}}, "below_which_half_of_the_heat_is_carried_by_relaxation_times_at_300_K": {"frequency_THz": {"pure": 4.9}, "free_path_nm": {"pure": 850}}, "mean_scattering_rates_of_phonons_at_300_K_per_ns": {"2 THz": {"by_the_defects": 0.15, "by_their_bonds_alone": 0.11, "in_the_pure_crystal": 2.2}, "3 THz": {"by_the_defects": 0.75, "by_their_bonds_alone": 0.53, "in_the_pure_crystal": 6.0}, "4 THz": {"by_the_defects": 2.4, "by_their_bonds_alone": 1.6, "in_the_pure_crystal": 5.8}, "6 THz": {"by_the_defects": 14, "by_their_bonds_alone": 7.6, "in_the_pure_crystal": 23}, "8 THz": {"by_the_defects": 51, "by_their_bonds_alone": 28, "in_the_pure_crystal": 35}, "12 THz": {"by_the_defects": 63, "by_their_bonds_alone": 26, "in_the_pure_crystal": 100}}}, "lowest_resonance": "none up to 12 THz, below which over 90% of the pure crystal's heat is carried", "the_guest's_neighbours": [{"to": "3 Si", "distance_Å": 1.88, "stretching_constant_eV_per_Å2": 1.8}, {"to": "3 C", "distance_Å": 2.25, "stretching_constant_eV_per_Å2": 6.8}, {"to": "3 C", "distance_Å": 2.29, "stretching_constant_eV_per_Å2": 7.1}], "principal_stiffnesses_against_moving_that_atom_alone_eV_per_Å2": {"F": [13.7, 15.8, 15.8]}}}, "agreement": "At 300 K, 1e20 of these defects per cm³ lower the mean conductivity by 32% in r²SCAN, 33% in HSE06 and 32% in PBEsol. So the methods agree closely on the added resistivity, whose largest value is 1.05 times the smallest. None of them has a resonance in the range that was searched.", "structure": {"host": {"cell_in_Å": {"r²SCAN": {"a": 3.076, "c": 10.071}, "HSE06": {"a": 3.069, "c": 10.048}, "PBEsol": {"a": 3.079, "c": 10.08}}, "sites_in_r²SCAN": [["Si", "2a", 0.0, 0.0, 0.0], ["Si", "2b", 0.3333, 0.6667, 0.25], ["C", "2a", 0.0, 0.0, 0.1874], ["C", "2b", 0.3333, 0.6667, 0.4381]], "starting_structure": "a calculated one from the Alexandria database"}, "the_guest's_place_in_r²SCAN_as_fractions_of_the_cell": [0.667, 0.334, 0.313], "nearby_atoms_in_r²SCAN_in_Å_from_the_guest_with_x_along_a_and_y_in_the_plane_of_a_and_b": [["F", 0.0, 0.0, 0.0], ["Si", -1.52, 0.88, -0.64], ["Si", 0.0, -1.75, -0.64], ["Si", 1.52, 0.88, -0.64], ["C", -1.6, 0.93, 1.3], ["C", 0.0, -1.85, 1.31], ["C", 1.6, 0.92, 1.3], ["C", -1.61, -0.93, -1.33], ["C", 1.61, -0.93, -1.33], ["C", 0.0, 1.86, -1.33], ["Si", -1.54, -0.89, 1.89], ["Si", 1.54, -0.89, 1.89], ["Si", 0.0, 1.78, 1.89]]}, "notes": {"on all the methods": ["These values are for this defect alone, spread at random, with no clusters or precipitates. The higher concentrations may be far more than the crystal can dissolve.", "A charged defect comes with free carriers or with other defects that balance its charge, and their own scattering is left out, as is any heat that carriers conduct. For a shallow dopant, the free carriers can scatter more than the dopant does.", "The charge's pull on the ions is included only within the supercell. In 16 tests in r²SCAN, carrying it on to 11 Å by Coulomb's law typically raised the added resistivity by about 10% (from −4 to +21%), so it's probably a little low here, unless other charges screen that pull. The rates at the lowest frequencies typically rose by half, and at most nearly threefold, while some others fell. In 56 more tests it moved the lowest resonance by over 10% in about a tenth, and at most by a factor of two.", "Spin–orbit coupling is left out.", "In r²SCAN, the added resistivity at 1e20 per cm³ changes by 1.9% without the finest mesh of wavevectors, by relaxation times, and by 0.59% if the second neighbours' own force constants come from the strain alone.", "In the small supercell, one k-point leaves a force of up to 0.10 eV/Å in r²SCAN on the structure that was relaxed with several. So the defect feels its periodic images strongly there, and the other methods' differences from r²SCAN are less sure.", "The pure crystal's own force constants and scattering rates were calculated once beforehand, in 392 core-hours, which the runs below leave out.", "VASP prints its BRMIX warning once in a charged cell's first, rough run, since that starts from neutral atoms' density. That one is harmless."]}, "run_times": ["r²SCAN relaxation in VASP, 2 runs (73 to 257 atoms): 331 to 1,532 s each on 32 vCPUs (AMD EPYC).", "r²SCAN relaxation in VASP (73 atoms): 75 s on 16 vCPUs (AMD EPYC).", "r²SCAN force constants in VASP (73 atoms): 1,395 s on 16 vCPUs (AMD EPYC).", "the change in the force constants, and the supercell's stability, 4 runs: 2 s each on 4 vCPUs (AMD EPYC, Intel Xeon).", "r²SCAN force constants in VASP, 4 runs (257 atoms): 2,047 to 2,796 s each on 32 vCPUs (AMD EPYC, Intel Xeon).", "the T-matrix, and the Boltzmann equation in phono3py, 3 runs: 250 to 401 s each on 16 vCPUs (AMD EPYC, Intel Xeon).", "the scattering's phase shifts, for any resonances, 3 runs: 84 to 95 s each on 16 vCPUs (AMD EPYC).", "HSE06 relaxation in VASP (73 atoms): 214 s on 16 vCPUs (Intel Xeon).", "HSE06 force constants in VASP (73 atoms): 1,451 s on 16 vCPUs (Intel Xeon).", "PBEsol relaxation in VASP (73 atoms): 54 s on 16 vCPUs (Intel Xeon).", "PBEsol force constants in VASP (73 atoms): 266 s on 16 vCPUs (Intel Xeon)."]}